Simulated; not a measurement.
{"formula": "AgZn4Ga4", "space_group": "I4/mmm", "property": "orbital make-up of the electronic states", "method": {"name": "r²SCAN, with Löwdin's projections of the states", "program": "our DFT code", "known_error": "In our tests on 61 crystals, our DFT code and VASP agreed within 0.05 eV on a centre and 1 point on a share nine times in ten, but another choice of orbitals often changes a share by 10 to 60% of itself, and typically moves a centre by 0.1 eV, or by 0.3 for an early metal's d and 0.7 for a metal's p."}, "notes": ["Our DFT code projects the states on free atoms' orbitals, made orthogonal by Löwdin's method, and our own script averages over energy, so counts and shares are approximate.", "A shell's centre is the mean energy of the middle 80% of its filled states, over all its element's atoms, and its marks are the means around their 10% and 90% points. Its count includes its share of the bonds, so a formally empty shell has one too.", "In our tests against measurement (in arXiv:1505.05245 and arXiv:2007.11150), r²SCAN put the d states of Zn and Cd 1.6 to 3.2 eV too high.", "Energies are from the Fermi level, and states are counted down to −12 eV, or −17 for Zn 3d, Ga 4s and Ga 4p. A shell may have gaps between its marks, so its centre is a mean and needn't be a level. Weight in a distant band can pull a mark far out, and the centre too.", "Densities of states are of both spins, and are converged to about 5%, except beside narrow peaks and in dips. Those at the Fermi level are averaged over about 0.1 eV, so beside a steep edge they take in its tail.", "The rest of the states lies in shells that aren't named, such as most elements' outer s, or in no orbital, as between the atoms. Most metals' empty p shells aren't projected on, so their neighbours' counts and shares take in part of that weight."], "values": {"filled_shells": {"Ag 4d": {"electrons_per_atom": 9.8, "centre_eV": -5.68, "lower_mark_eV": -6.9, "upper_mark_eV": -4.3}, "Zn 3d": {"electrons_per_atom": 10.0, "centre_eV": -7.9, "lower_mark_eV": -8.3, "upper_mark_eV": -7.4}, "Ga 4s": {"electrons_per_atom": 1.4, "centre_eV": -6.01, "lower_mark_eV": -10.4, "upper_mark_eV": -1.2}, "Ga 4p": {"electrons_per_atom": 2.5, "centre_eV": -4.32, "lower_mark_eV": -9.0, "upper_mark_eV": -0.8}}, "states_at_the_fermi_level_per_eV_per_atom": 0.29, "mean_states_per_eV_per_atom_in_ranges_from_the_fermi_level": {"−1.5 to 0 eV": 0.3, "−0.3 to 0 eV": 0.29, "0 to 0.3 eV": 0.31, "0 to 1.5 eV": 0.33}, "shares_at_the_fermi_level_percent": {"Ga 4p": 43, "Ga 4s": 19, "Ag 4d": 2, "Zn 3d": 1, "the rest": 34}, "states_at_the_fermi_level_per_eV_per_atom_of_its_element": {"Ag 4d": 0.056, "Zn 3d": 0.008, "Ga 4s": 0.12, "Ga 4p": 0.28}}, "structure": {"cell": {"a": 8.515, "c": 3.98}, "sites": [["Ag", "2a", 0, 0, 0], ["Zn", "8h", 0.334, 0.334, 0], ["Ga", "8i", 0.3275, 0, 0]], "relaxed_in": "r²SCAN", "starting_structure": "a calculated one from the Alexandria database"}, "ground_state": {"method": "r²SCAN", "program": "our DFT code", "energy_above_hull_meV_per_atom": 117, "magnetic_order": "none"}, "notes_on_the_results": {"notes": ["Within 1.5 eV of the Fermi level the density of states, per eV and atom and averaged over about 0.1 eV, is highest (0.37) at +0.45 eV. Within 1.5 eV of the Fermi level it is lowest (0.28) at −1.05 eV."]}, "run_times": {"this_property": ["Our DFT code, r²SCAN single point with density of states (9 atoms, 10×10×10 k-mesh, 18×18×18 k-mesh for the density of states): 30 s on 16 vCPUs (AMD EPYC)."]}}